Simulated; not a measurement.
{"material": "amorphous Ge₃₁Se₆₉", "nominal_atomic_percent": {"Ge": 31.0, "Se": 69.0}, "how_its_cells_were_made": "A learned potential (a NEP) cooled 6 melts of about 100 atoms (starting temperature 1200 K) at 0.7 K/ps, under 0.3 GPa, and another, PET-MAD, annealed them. VASP, in r²SCAN+rVV10 without spin, then relaxed each glass's atoms and volume at 0 K. The melts were cooled under a load, which was chosen to bring six trial glasses near their measured densities. So fast a quench leaves more disorder than a real glass has, and the composition may really crystallise or unmix.", "cell": "Number 1 of 6. One cell's values scatter about the glass's.", "atoms_in_the_cell": {"Ge": 31, "Se": 69}, "structure": {"method": "A learned potential's quench, last relaxed in r²SCAN+rVV10 by our DFT code.", "cubic_cell_side_angstrom": 14.493, "positions_angstrom": {"Ge": [[12.0, 2.68, 11.2], [5.7, 10.26, 4.99], [0.92, 0.98, 0.8], [5.53, 1.95, 4.72], [11.45, 3.72, 6.31], [7.9, 8.76, 10.94], [4.18, 7.82, 6.95], [2.11, 4.7, 7.0], [7.11, 4.31, 3.65], [13.67, 10.17, 5.12], [5.3, 0.65, 8.03], [0.45, 3.95, 1.7], [13.41, 10.54, 11.25], [1.33, 8.3, 7.23], [12.4, 4.62, 13.42], [0.28, 13.29, 3.46], [8.7, 13.2, 1.67], [8.54, 6.65, 2.24], [8.09, 13.59, 12.83], [4.48, 14.43, 11.47], [6.46, 13.16, 5.44], [5.73, 6.02, 11.05], [9.06, 4.9, 11.76], [11.23, 12.31, 3.15], [0.36, 8.88, 13.81], [11.8, 6.81, 4.4], [3.72, 3.17, 10.02], [1.47, 12.49, 12.88], [9.84, 11.07, 10.73], [12.68, 1.26, 7.9], [5.26, 7.29, 2.12]], "Se": [[10.71, 1.47, 6.55], [8.63, 4.29, 1.84], [13.24, 3.56, 7.85], [9.32, 0.26, 0.0], [3.82, 12.72, 12.96], [13.38, 5.59, 0.85], [6.54, 0.8, 12.27], [6.16, 0.03, 3.52], [3.87, 7.6, 14.26], [14.27, 14.18, 7.13], [9.8, 13.35, 11.18], [8.02, 10.45, 9.32], [4.39, 5.44, 6.88], [7.53, 2.95, 5.56], [1.55, 7.04, 0.26], [7.23, 11.56, 13.77], [3.86, 1.23, 6.23], [1.86, 2.92, 8.58], [12.6, 9.16, 0.07], [0.62, 12.1, 10.69], [9.74, 14.12, 3.62], [14.22, 0.61, 4.93], [4.43, 5.35, 14.44], [12.41, 11.16, 13.34], [8.92, 6.73, 9.96], [12.12, 4.46, 4.13], [0.35, 6.2, 7.58], [13.3, 4.69, 11.22], [1.45, 5.29, 3.42], [3.02, 1.77, 11.79], [6.41, 12.7, 1.16], [6.95, 5.88, 8.97], [2.04, 3.01, 0.22], [7.34, 7.96, 0.76], [0.03, 8.46, 11.47], [12.73, 0.68, 10.2], [4.43, 12.06, 5.93], [9.71, 5.26, 6.83], [13.11, 12.86, 1.84], [12.02, 2.29, 13.55], [1.61, 10.75, 0.02], [6.31, 8.73, 6.72], [10.6, 7.76, 2.59], [9.54, 9.47, 12.47], [11.07, 7.17, 6.65], [5.87, 2.65, 9.17], [4.69, 9.65, 3.01], [5.68, 8.34, 11.59], [11.79, 10.59, 9.49], [7.4, 14.35, 7.28], [7.25, 6.59, 4.26], [11.62, 11.33, 5.27], [0.1, 14.38, 13.35], [1.58, 3.51, 4.99], [9.77, 3.06, 10.43], [9.91, 11.15, 1.55], [4.91, 3.56, 3.12], [3.04, 8.73, 8.82], [3.5, 5.44, 10.68], [13.68, 1.98, 2.16], [13.81, 8.08, 3.96], [7.82, 11.36, 4.8], [1.13, 11.33, 4.42], [2.18, 14.02, 2.18], [4.25, 13.46, 9.32], [10.35, 5.86, 13.49], [2.62, 8.4, 5.24], [6.87, 4.81, 12.73], [14.06, 9.83, 7.44]]}}, "density": {"method": "The volume that VASP's r²SCAN+rVV10 gave after the learned potential's quench.", "known_error": "It was about 4% under the measured density in 32 chalcogenide glasses and films.", "g_per_cm3": 4.2}, "thermal_conductivity": {"method": "Calculated by the harmonic theory of Allen and Feldman, in r²SCAN+rVV10 without spin, by our plane-wave PAW DFT code. That relaxed the cell's atoms again at its volume, to 0.003 eV/Å, and found its force constants by perturbation theory, at 300 eV and Γ. They were interpolated to 4×4×4 wavevectors, with the long-ranged forces of the Born charges. A mode's diffusivity sums its couplings to the others by the heat flux, and we gave that sum's delta function a Gaussian's standard deviation of 0.41 meV, which is four spacings of the lower half of the modes. The modes have Bose–Einstein statistics, and the structure is frozen at every temperature. Anharmonicity, the long free paths of sound waves, any electrons' heat and a film's interfaces are left out.", "known_error": "It usually reads low, and it failed its check on changes. For about 35 chalcogenide glasses and films at room temperature, it gave a median of about 0.75 of the measured value, and 0.6 to 1.15 for eight in ten. Most bulk selenides read about 0.7, as did Ge₂Sb₂Te₅, the best-measured film, while one laboratory's films and two Te-rich glasses mostly read high. It followed the changes among bulk Ge–Ga–Se glasses, but among like tellurides it did worse than assuming none. Other temperatures are unchecked, and many such glasses soften or crystallise below 600 K.", "at_300_k_w_per_m_k": 0.161, "along_x_y_and_z_at_300_k_w_per_m_k": [0.161, 0.177, 0.144], "by_temperature_w_per_m_k": {"100 K": 0.139, "150 K": 0.151, "200 K": 0.156, "250 K": 0.159, "300 K": 0.161, "400 K": 0.163, "500 K": 0.163, "600 K": 0.164}}, "dielectric_response": {"method": "Perturbation theory in r²SCAN+rVV10 by our DFT code, on one shifted k-point, with the ions' part from the harmonic modes at Γ. One soft mode can dominate that part in a cell.", "known_error": "These weren't checked against measurements, and defect levels in a quenched cell's gap can inflate them. In 99 chalcogenide cells the electronic constant was a median 6% above that of a method in VASP, and the static one 9%.", "electronic_dielectric_constant": 6.39, "static_dielectric_constant": 9.11, "mean_born_charges_e": {"Ge": 2.4, "Se": -1.08}}, "run_times": ["r²SCAN+rVV10 relaxation, perturbation theory with a field and Allen–Feldman sums in our DFT code (100 atoms): 1,083 s on 16 vCPUs (AMD EPYC)."]}